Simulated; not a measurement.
{"formula": "Mo3Si", "space_group": "Pm-3n", "property": "stiffness", "units": {"bulk modulus": "GPa", "isotropic shear modulus": "GPa", "isotropic Young's modulus": "GPa", "elastic constant C₁₁": "GPa", "elastic constant C₁₂": "GPa", "elastic constant C₁₃": "GPa", "elastic constant C₃₃": "GPa", "elastic constant C₄₄": "GPa", "elastic constant C₆₆": "GPa"}, "notes": ["The starting structure is a measured one from the Crystallography Open Database, with 8 atoms in the primitive cell.", "A method without structure_from relaxed the crystal itself. Its time sums all of its runs on this crystal, with any search of magnetic orders. A method with structure_from starts from that ground state, whose runs its time leaves out, and so does one with relaxed_again_from, which then relaxes the crystal by its own method. Runs on elements and free atoms, which many crystals share, are mostly left out too. Machines differ, so like runs' times can differ severalfold. K-points are counted before symmetry."], "notes_on_several_methods": [{"methods": ["B3LYP", "PBE0", "r²SCAN0", "r²SCANh"], "note": "With unscreened exchange a metal's shear constants may be further off."}, {"methods": ["B3LYP", "HSE06", "HSE06+D3", "HSEsol", "PBE0", "r²SCAN0", "r²SCANh"], "note": "Those differ slightly, which adds to the error of any difference between the runs, and can by itself fail a check."}], "caution": "Some of these results are doubtful; see the notes after them.", "calculated": {"the local density approximation": [{"method": "LDA", "program": "our DFT code", "structure_from": "LDA", "calculation": "small strains", "values": {"bulk modulus": 280, "isotropic shear modulus": 141, "isotropic Young's modulus": 363, "isotropic Poisson's ratio": 0.284, "elastic constant C₁₁": 520, "elastic constant C₁₂": 160, "elastic constant C₁₃": 160, "elastic constant C₃₃": 520, "elastic constant C₄₄": 120, "elastic constant C₆₆": 120}, "vCPU_hours": 0.25, "longest_run": "Our DFT code, LDA relaxation in a fixed cell for the elastic constants (8 atoms, 14×14×14 k-mesh, 4 steps): 32 s on 16 vCPUs (AMD EPYC)"}], "GGAs": [{"method": "AM05", "program": "VASP 6.6.1", "structure_from": "AM05", "calculation": "small strains", "values": {"bulk modulus": 272, "isotropic shear modulus": 144, "isotropic Young's modulus": 367, "isotropic Poisson's ratio": 0.275, "elastic constant C₁₁": 514, "elastic constant C₁₂": 151, "elastic constant C₁₃": 151, "elastic constant C₃₃": 514, "elastic constant C₄₄": 124, "elastic constant C₆₆": 124}}, {"method": "BLYP", "program": "our DFT code", "structure_from": "BLYP", "calculation": "small strains", "values": {"bulk modulus": 221, "isotropic shear modulus": 104, "isotropic Young's modulus": 269, "isotropic Poisson's ratio": 0.297, "elastic constant C₁₁": 398, "elastic constant C₁₂": 132, "elastic constant C₁₃": 132, "elastic constant C₃₃": 398, "elastic constant C₄₄": 87.7, "elastic constant C₆₆": 87.7}, "vCPU_hours": 0.46, "longest_run": "Our DFT code, BLYP relaxation in a fixed cell for the elastic constants (8 atoms, 14×14×14 k-mesh, 4 steps): 52 s on 16 vCPUs (Intel Xeon)"}, {"method": "PBE", "program": "our DFT code", "structure_from": "PBE", "calculation": "small strains", "values": {"bulk modulus": 250, "isotropic shear modulus": 129, "isotropic Young's modulus": 330, "isotropic Poisson's ratio": 0.279, "elastic constant C₁₁": 466, "elastic constant C₁₂": 141, "elastic constant C₁₃": 141, "elastic constant C₃₃": 466, "elastic constant C₄₄": 111, "elastic constant C₆₆": 111}, "vCPU_hours": 0.28, "longest_run": "Our DFT code, PBE relaxation in a fixed cell for the elastic constants (8 atoms, 14×14×14 k-mesh, 4 steps): 41 s on 16 vCPUs (Intel Xeon)"}, {"method": "PBEsol", "program": "our DFT code", "structure_from": "PBEsol", "calculation": "small strains", "values": {"bulk modulus": 269, "isotropic shear modulus": 139, "isotropic Young's modulus": 356, "isotropic Poisson's ratio": 0.279, "elastic constant C₁₁": 503, "elastic constant C₁₂": 152, "elastic constant C₁₃": 152, "elastic constant C₃₃": 503, "elastic constant C₄₄": 119, "elastic constant C₆₆": 119}, "vCPU_hours": 0.52, "longest_run": "Our DFT code, PBEsol relaxation in a fixed cell for the elastic constants (8 atoms, 14×14×14 k-mesh, 4 steps): 80 s on 16 vCPUs (Intel Xeon)"}, {"method": "revPBE", "program": "our DFT code", "structure_from": "revPBE", "calculation": "small strains", "values": {"bulk modulus": 243, "isotropic shear modulus": 127, "isotropic Young's modulus": 323, "isotropic Poisson's ratio": 0.278, "elastic constant C₁₁": 454, "elastic constant C₁₂": 137, "elastic constant C₁₃": 137, "elastic constant C₃₃": 454, "elastic constant C₄₄": 109, "elastic constant C₆₆": 109}, "vCPU_hours": 0.47, "longest_run": "Our DFT code, revPBE relaxation in a fixed cell for the elastic constants (8 atoms, 14×14×14 k-mesh, 4 steps): 64 s on 16 vCPUs (Intel Xeon)"}, {"method": "RPBE", "program": "our DFT code", "structure_from": "RPBE", "calculation": "small strains", "values": {"bulk modulus": 240, "isotropic shear modulus": 126, "isotropic Young's modulus": 321, "isotropic Poisson's ratio": 0.277, "elastic constant C₁₁": 450, "elastic constant C₁₂": 135, "elastic constant C₁₃": 135, "elastic constant C₃₃": 450, "elastic constant C₄₄": 108, "elastic constant C₆₆": 108}, "vCPU_hours": 0.39, "longest_run": "Our DFT code, RPBE relaxation in a fixed cell for the elastic constants (8 atoms, 14×14×14 k-mesh, 4 steps): 64 s on 16 vCPUs (Intel Xeon)"}], "GGAs with dispersion forces": [{"method": "BEEF-vdW", "program": "VASP 6.6.1", "structure_from": "BEEF-vdW", "calculation": "small strains", "values": {"bulk modulus": 247, "isotropic shear modulus": 130, "isotropic Young's modulus": 333, "isotropic Poisson's ratio": 0.275, "elastic constant C₁₁": 466, "elastic constant C₁₂": 137, "elastic constant C₁₃": 137, "elastic constant C₃₃": 466, "elastic constant C₄₄": 112, "elastic constant C₆₆": 112}}, {"method": "optB86b-vdW", "program": "VASP 6.6.1", "structure_from": "optB86b-vdW", "calculation": "small strains", "values": {"bulk modulus": 258, "isotropic shear modulus": 132, "isotropic Young's modulus": 338, "isotropic Poisson's ratio": 0.282, "elastic constant C₁₁": 483, "elastic constant C₁₂": 145, "elastic constant C₁₃": 145, "elastic constant C₃₃": 483, "elastic constant C₄₄": 112, "elastic constant C₆₆": 112}}, {"method": "optB88-vdW", "program": "VASP 6.6.1", "structure_from": "optB88-vdW", "calculation": "small strains", "values": {"bulk modulus": 246, "isotropic shear modulus": 122, "isotropic Young's modulus": 314, "isotropic Poisson's ratio": 0.288, "elastic constant C₁₁": 456, "elastic constant C₁₂": 142, "elastic constant C₁₃": 142, "elastic constant C₃₃": 456, "elastic constant C₄₄": 103, "elastic constant C₆₆": 103}}, {"method": "PBE+D3", "program": "our DFT code", "structure_from": "PBE+D3", "calculation": "small strains", "values": {"bulk modulus": 268, "isotropic shear modulus": 142, "isotropic Young's modulus": 362, "isotropic Poisson's ratio": 0.275, "elastic constant C₁₁": 509, "elastic constant C₁₂": 147, "elastic constant C₁₃": 147, "elastic constant C₃₃": 509, "elastic constant C₄₄": 120, "elastic constant C₆₆": 120}, "vCPU_hours": 0.3, "longest_run": "Our DFT code, PBE+D3 relaxation in a fixed cell for the elastic constants (8 atoms, 14×14×14 k-mesh, 4 steps): 47 s on 16 vCPUs (Intel Xeon)"}, {"method": "rev-vdW-DF2", "program": "VASP 6.6.1", "structure_from": "rev-vdW-DF2", "calculation": "small strains", "values": {"bulk modulus": 256, "isotropic shear modulus": 131, "isotropic Young's modulus": 336, "isotropic Poisson's ratio": 0.282, "elastic constant C₁₁": 480, "elastic constant C₁₂": 144, "elastic constant C₁₃": 144, "elastic constant C₃₃": 480, "elastic constant C₄₄": 111, "elastic constant C₆₆": 111}}, {"method": "revPBE+D3", "program": "our DFT code", "structure_from": "revPBE+D3", "calculation": "small strains", "values": {"bulk modulus": 277, "isotropic shear modulus": 151, "isotropic Young's modulus": 384, "isotropic Poisson's ratio": 0.269, "elastic constant C₁₁": 537, "elastic constant C₁₂": 148, "elastic constant C₁₃": 148, "elastic constant C₃₃": 537, "elastic constant C₄₄": 128, "elastic constant C₆₆": 128}, "vCPU_hours": 0.19, "longest_run": "Our DFT code, revPBE+D3 relaxation in a fixed cell for the elastic constants (8 atoms, 14×14×14 k-mesh, 4 steps): 21 s on 16 vCPUs (AMD EPYC)"}, {"method": "rVV10", "program": "VASP 6.6.1", "structure_from": "rVV10", "calculation": "small strains", "values": {"bulk modulus": 242, "isotropic shear modulus": 128, "isotropic Young's modulus": 325, "isotropic Poisson's ratio": 0.276, "elastic constant C₁₁": 457, "elastic constant C₁₂": 134, "elastic constant C₁₃": 134, "elastic constant C₃₃": 457, "elastic constant C₄₄": 109, "elastic constant C₆₆": 109}}, {"method": "vdW-DF-cx", "program": "VASP 6.6.1", "structure_from": "vdW-DF-cx", "calculation": "small strains", "values": {"bulk modulus": 265, "isotropic shear modulus": 137, "isotropic Young's modulus": 350, "isotropic Poisson's ratio": 0.28, "elastic constant C₁₁": 499, "elastic constant C₁₂": 149, "elastic constant C₁₃": 149, "elastic constant C₃₃": 499, "elastic constant C₄₄": 116, "elastic constant C₆₆": 116}}, {"method": "vdW-DF2", "program": "VASP 6.6.1", "structure_from": "vdW-DF2", "calculation": "small strains", "values": {"bulk modulus": 212, "isotropic shear modulus": 106, "isotropic Young's modulus": 273, "isotropic Poisson's ratio": 0.285, "elastic constant C₁₁": 393, "elastic constant C₁₂": 121, "elastic constant C₁₃": 121, "elastic constant C₃₃": 393, "elastic constant C₄₄": 90.2, "elastic constant C₆₆": 90.2}}, {"method": "vdW-DF3-opt2", "program": "VASP 6.6.1", "structure_from": "vdW-DF3-opt2", "calculation": "small strains", "values": {"bulk modulus": 258, "isotropic shear modulus": 132, "isotropic Young's modulus": 338, "isotropic Poisson's ratio": 0.282, "elastic constant C₁₁": 483, "elastic constant C₁₂": 146, "elastic constant C₁₃": 146, "elastic constant C₃₃": 483, "elastic constant C₄₄": 112, "elastic constant C₆₆": 112}}], "meta-GGAs": [{"method": "LAK", "program": "VASP 6.6.1", "structure_from": "LAK", "calculation": "small strains", "values": {"bulk modulus": 246, "isotropic shear modulus": 133, "isotropic Young's modulus": 338, "isotropic Poisson's ratio": 0.271, "elastic constant C₁₁": 461, "elastic constant C₁₂": 138, "elastic constant C₁₃": 138, "elastic constant C₃₃": 461, "elastic constant C₄₄": 116, "elastic constant C₆₆": 116}}, {"method": "MS2", "program": "VASP 6.6.1", "structure_from": "MS2", "calculation": "small strains", "values": {"bulk modulus": 268, "isotropic shear modulus": 141, "isotropic Young's modulus": 359, "isotropic Poisson's ratio": 0.276, "elastic constant C₁₁": 506, "elastic constant C₁₂": 148, "elastic constant C₁₃": 148, "elastic constant C₃₃": 506, "elastic constant C₄₄": 120, "elastic constant C₆₆": 120}}, {"method": "OFR2", "program": "VASP 6.6.1", "structure_from": "OFR2", "calculation": "small strains", "values": {"bulk modulus": 268, "isotropic shear modulus": 139, "isotropic Young's modulus": 354, "isotropic Poisson's ratio": 0.279, "elastic constant C₁₁": 501, "elastic constant C₁₂": 151, "elastic constant C₁₃": 151, "elastic constant C₃₃": 501, "elastic constant C₄₄": 118, "elastic constant C₆₆": 118}}, {"method": "revTPSS", "program": "VASP 6.6.1", "structure_from": "revTPSS", "calculation": "small strains", "values": {"bulk modulus": 270, "isotropic shear modulus": 144, "isotropic Young's modulus": 367, "isotropic Poisson's ratio": 0.273, "elastic constant C₁₁": 514, "elastic constant C₁₂": 148, "elastic constant C₁₃": 148, "elastic constant C₃₃": 514, "elastic constant C₄₄": 123, "elastic constant C₆₆": 123}}, {"method": "r²SCAN", "program": "our DFT code", "structure_from": "r²SCAN", "calculation": "small strains", "values": {"bulk modulus": 265, "isotropic shear modulus": 140, "isotropic Young's modulus": 357, "isotropic Poisson's ratio": 0.276, "elastic constant C₁₁": 498, "elastic constant C₁₂": 149, "elastic constant C₁₃": 149, "elastic constant C₃₃": 498, "elastic constant C₄₄": 121, "elastic constant C₆₆": 121}, "vCPU_hours": 0.14, "H100_GPU_hours": 0.0043, "longest_run": "Our DFT code, r²SCAN relaxation in a fixed cell for the elastic constants (8 atoms, 14×14×14 k-mesh, 4 steps): 2.1 min on 4 vCPUs (AMD EPYC 9R45)"}, {"method": "r²SCAN", "program": "VASP 6.6.1", "structure_from": "r²SCAN", "calculation": "small strains", "values": {"bulk modulus": 265, "isotropic shear modulus": 140, "isotropic Young's modulus": 358, "isotropic Poisson's ratio": 0.275, "elastic constant C₁₁": 498, "elastic constant C₁₂": 149, "elastic constant C₁₃": 149, "elastic constant C₃₃": 498, "elastic constant C₄₄": 121, "elastic constant C₆₆": 121}}, {"method": "r²SCAN+D3", "program": "our DFT code", "structure_from": "r²SCAN+D3", "calculation": "small strains", "values": {"bulk modulus": 274, "isotropic shear modulus": 146, "isotropic Young's modulus": 372, "isotropic Poisson's ratio": 0.274, "elastic constant C₁₁": 518, "elastic constant C₁₂": 152, "elastic constant C₁₃": 152, "elastic constant C₃₃": 518, "elastic constant C₄₄": 125, "elastic constant C₆₆": 125}, "vCPU_hours": 0.39, "longest_run": "Our DFT code, r²SCAN+D3 relaxation in a fixed cell for the elastic constants (8 atoms, 14×14×14 k-mesh, 4 steps): 45 s on 16 vCPUs (AMD EPYC)"}, {"method": "r²SCAN+D4", "program": "our DFT code", "structure_from": "r²SCAN+D4", "calculation": "small strains", "values": {"bulk modulus": 271, "isotropic shear modulus": 143, "isotropic Young's modulus": 365, "isotropic Poisson's ratio": 0.275, "elastic constant C₁₁": 509, "elastic constant C₁₂": 151, "elastic constant C₁₃": 151, "elastic constant C₃₃": 509, "elastic constant C₄₄": 123, "elastic constant C₆₆": 123}, "vCPU_hours": 0.72, "longest_run": "Our DFT code, r²SCAN+D4 relaxation in a fixed cell for the elastic constants (8 atoms, 14×14×14 k-mesh, 4 steps): 78 s on 16 vCPUs (Intel Xeon)"}, {"method": "r²SCAN+rVV10", "program": "our DFT code", "structure_from": "r²SCAN+rVV10", "calculation": "small strains", "values": {"bulk modulus": 270, "isotropic shear modulus": 143, "isotropic Young's modulus": 365, "isotropic Poisson's ratio": 0.275, "elastic constant C₁₁": 509, "elastic constant C₁₂": 151, "elastic constant C₁₃": 151, "elastic constant C₃₃": 509, "elastic constant C₄₄": 123, "elastic constant C₆₆": 123}, "vCPU_hours": 0.64, "longest_run": "Our DFT code, r²SCAN+rVV10 relaxation in a fixed cell for the elastic constants (8 atoms, 14×14×14 k-mesh, 4 steps): 73 s on 16 vCPUs (AMD EPYC)"}, {"method": "SCAN", "program": "VASP 6.6.1", "structure_from": "SCAN", "calculation": "small strains", "values": {"bulk modulus": 266, "isotropic shear modulus": 134, "isotropic Young's modulus": 344, "isotropic Poisson's ratio": 0.285, "elastic constant C₁₁": 492, "elastic constant C₁₂": 153, "elastic constant C₁₃": 153, "elastic constant C₃₃": 492, "elastic constant C₄₄": 114, "elastic constant C₆₆": 114}}], "hybrid functionals": [{"method": "B3LYP", "program": "our DFT code", "structure_from": "B3LYP", "calculation": "small strains in a hybrid", "notes": ["Our DFT code strained the relaxed crystal in B3LYP. Its stresses are corrected for a coarse k-mesh by runs of r²SCAN."], "caution": "Some of these results are doubtful; see the notes after them.", "values": {"bulk modulus": 252, "isotropic shear modulus": 126, "isotropic Young's modulus": 324, "isotropic Poisson's ratio": 0.286, "elastic constant C₁₁": 466, "elastic constant C₁₂": 146, "elastic constant C₁₃": 146, "elastic constant C₃₃": 466, "elastic constant C₄₄": 108, "elastic constant C₆₆": 108}, "vCPU_hours": 1.3, "longest_run": "Our DFT code, B3LYP relaxation in a fixed cell for the elastic constants (8 atoms, 5×5×5 k-mesh, 4 steps): 65 s on 16 vCPUs (AMD EPYC)", "notes_on_the_results": {"notes": ["With 128 k-points on the coarse mesh in place of 125, the bulk and shear moduli are 256 and 128 GPa, and single strains' stiffnesses move by up to 2%."]}}, {"method": "HSE06", "program": "our DFT code", "structure_from": "HSE06", "calculation": "small strains in HSE06", "notes": ["Our DFT code strained the relaxed crystal in HSE06. Its stresses are corrected for a coarse k-mesh by runs of r²SCAN."], "caution": "Some of these results are doubtful; see the notes after them.", "values": {"bulk modulus": 282, "isotropic shear modulus": 150, "isotropic Young's modulus": 383, "isotropic Poisson's ratio": 0.274, "elastic constant C₁₁": 532, "elastic constant C₁₂": 157, "elastic constant C₁₃": 157, "elastic constant C₃₃": 532, "elastic constant C₄₄": 130, "elastic constant C₆₆": 130}, "vCPU_hours": 3.7, "longest_run": "Our DFT code, HSE06 relaxation in a fixed cell for the elastic constants (8 atoms, 5×5×5 k-mesh, 5 steps): 4.7 min on 16 vCPUs (Intel Xeon)", "notes_on_the_results": {"notes": ["With 128 k-points on the coarse mesh in place of 125, the bulk and shear moduli are 284 and 152 GPa, and single strains' stiffnesses move by up to 2%."]}}, {"method": "HSE06+D3", "program": "our DFT code", "structure_from": "HSE06+D3", "calculation": "small strains in HSE06", "notes": ["Our DFT code strained the relaxed crystal in HSE06+D3. Its stresses are corrected for a coarse k-mesh by runs of r²SCAN+rVV10."], "caution": "Some of these results are doubtful; see the notes after them.", "values": {"bulk modulus": 307, "isotropic shear modulus": 167, "isotropic Young's modulus": 424, "isotropic Poisson's ratio": 0.27, "elastic constant C₁₁": 590, "elastic constant C₁₂": 166, "elastic constant C₁₃": 166, "elastic constant C₃₃": 590, "elastic constant C₄₄": 142, "elastic constant C₆₆": 142}, "vCPU_hours": 1.8, "longest_run": "Our DFT code, r²SCAN+rVV10 relaxation in a fixed cell for the elastic constants (8 atoms, 14×14×14 k-mesh, 4 steps): 79 s on 16 vCPUs (Intel Xeon)", "notes_on_the_results": {"notes": ["With 256 k-points on the coarse mesh in place of 108, the bulk and shear moduli are 308 and 168 GPa, and single strains' stiffnesses move by up to 1%."]}}, {"method": "HSEsol", "program": "our DFT code", "structure_from": "HSEsol", "calculation": "small strains in a hybrid", "notes": ["Our DFT code strained the relaxed crystal in HSEsol. Its stresses are corrected for a coarse k-mesh by runs of r²SCAN."], "caution": "Some of these results are doubtful; see the notes after them.", "values": {"bulk modulus": 295, "isotropic shear modulus": 157, "isotropic Young's modulus": 399, "isotropic Poisson's ratio": 0.274, "elastic constant C₁₁": 556, "elastic constant C₁₂": 164, "elastic constant C₁₃": 164, "elastic constant C₃₃": 556, "elastic constant C₄₄": 135, "elastic constant C₆₆": 135}, "vCPU_hours": 2.5, "longest_run": "Our DFT code, HSEsol relaxation in a fixed cell for the elastic constants (8 atoms, 5×5×5 k-mesh, 5 steps): 2.5 min on 16 vCPUs (Intel Xeon)", "notes_on_the_results": {"notes": ["With 128 k-points on the coarse mesh in place of 125, the bulk and shear moduli are 297 and 159 GPa, and single strains' stiffnesses move by up to 2%."]}}, {"method": "PBE0", "program": "our DFT code", "structure_from": "PBE0", "calculation": "small strains in a hybrid", "notes": ["Our DFT code strained the relaxed crystal in PBE0. Its stresses are corrected for a coarse k-mesh by runs of r²SCAN."], "caution": "Some of these results are doubtful; see the notes after them.", "values": {"bulk modulus": 279, "isotropic shear modulus": 153, "isotropic Young's modulus": 388, "isotropic Poisson's ratio": 0.268, "elastic constant C₁₁": 534, "elastic constant C₁₂": 152, "elastic constant C₁₃": 152, "elastic constant C₃₃": 534, "elastic constant C₄₄": 132, "elastic constant C₆₆": 132}, "vCPU_hours": 2.2, "longest_run": "Our DFT code, PBE0 relaxation in a fixed cell for the elastic constants (8 atoms, 5×5×5 k-mesh, 5 steps): 2.4 min on 16 vCPUs (AMD EPYC)", "notes_on_the_results": {"notes": ["With 128 k-points on the coarse mesh in place of 125, the bulk and shear moduli are 288 and 158 GPa, and single strains' stiffnesses move by up to 4%."]}}, {"method": "r²SCAN0", "program": "our DFT code", "structure_from": "r²SCAN0", "calculation": "small strains in a hybrid", "notes": ["Our DFT code strained the relaxed crystal in r²SCAN0. Its stresses are corrected for a coarse k-mesh by runs of r²SCAN."], "caution": "Some of these results are doubtful; see the notes after them.", "values": {"bulk modulus": 287, "isotropic shear modulus": 159, "isotropic Young's modulus": 402, "isotropic Poisson's ratio": 0.267, "elastic constant C₁₁": 551, "elastic constant C₁₂": 155, "elastic constant C₁₃": 155, "elastic constant C₃₃": 551, "elastic constant C₄₄": 137, "elastic constant C₆₆": 137}, "vCPU_hours": 2.7, "longest_run": "Our DFT code, r²SCAN0 relaxation in a fixed cell for the elastic constants (8 atoms, 5×5×5 k-mesh, 6 steps): 3.3 min on 16 vCPUs (Intel Xeon)", "notes_on_the_results": {"notes": ["With 128 k-points on the coarse mesh in place of 125, the bulk and shear moduli are 298 and 163 GPa, and single strains' stiffnesses move by up to 4%."]}}, {"method": "r²SCANh", "program": "our DFT code", "structure_from": "r²SCANh", "calculation": "small strains in a hybrid", "notes": ["Our DFT code strained the relaxed crystal in r²SCANh. Its stresses are corrected for a coarse k-mesh by runs of r²SCAN."], "caution": "Some of these results are doubtful; see the notes after them.", "values": {"bulk modulus": 278, "isotropic shear modulus": 149, "isotropic Young's modulus": 380, "isotropic Poisson's ratio": 0.272, "elastic constant C₁₁": 525, "elastic constant C₁₂": 155, "elastic constant C₁₃": 155, "elastic constant C₃₃": 525, "elastic constant C₄₄": 129, "elastic constant C₆₆": 129}, "vCPU_hours": 3.6, "longest_run": "Our DFT code, r²SCANh relaxation in a fixed cell for the elastic constants (8 atoms, 5×5×5 k-mesh, 5 steps): 5.8 min on 16 vCPUs (Intel Xeon)", "notes_on_the_results": {"notes": ["With 128 k-points on the coarse mesh in place of 125, the bulk and shear moduli are 280 and 151 GPa, and single strains' stiffnesses move by up to 2%."]}}]}, "without_a_value": [{"methods": ["small strains, on PBE+U in our DFT code"], "why": "Our set-up doesn't run it: It has no ground state to start from. PBE+U's Hubbard U and elements' energies were fitted to oxides, and don't hold in an alloy."}], "notes_on_the_results": {"notes_on_several_methods": [{"methods": ["B3LYP", "HSE06", "HSE06+D3", "HSEsol", "PBE0", "r²SCAN0", "r²SCANh"], "note": "r²SCAN has next to no gap there, so that correction is rough."}]}}